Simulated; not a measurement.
{"formula": "NaTlPtO4", "space_group": "Imma", "property": "spin–orbit splittings at the band edges", "method": {"name": "r²SCAN with spin–orbit coupling", "program": "dft", "known_error": "In our tests on 11 semiconductors with no atom heavier than tellurium, r²SCAN's split-off energies were typically 5% under the measured ones (in Carrier and Wei, arXiv:cond-mat/0403409), while its gaps are usually too narrow, and its spin splittings have had only one test against measurement (Sakano et al., arXiv:1205.3005)."}, "notes": ["The bands, and so the gap, were made self-consistent with spin–orbit coupling, with no atom moved.", "The crystal has an inversion, which with time reversal keeps every level twofold, so no band's spins are split.", "The remaining notes are on the crystal's structure and ground state.", "In our tests on compounds of Rh, Ir, Pd, Pt or Au with oxygen or a halogen, the gap in r²SCAN was typically 30 to 50% narrower than HSE06's, which may itself be too wide."], "values": {"r²SCAN_gap_without_the_coupling_eV": 1.39, "r²SCAN_gap_with_the_coupling_eV": 1.39, "valence_top_at": "Γ", "conduction_bottom_at": "Γ", "valence_spin_splitting_meV": 0, "valence_spin_splitting_coefficient_α_eV_Å": 0, "conduction_spin_splitting_meV": 0, "conduction_spin_splitting_coefficient_α_eV_Å": 0}, "structure": {"cell": {"a": 6.259, "b": 6.614, "c": 9.574}, "sites": [["Na", "4e", 0, 0.25, 0.6175], ["Tl", "4a", 0, 0, 0], ["Pt", "4c", 0.25, 0.25, 0.25], ["O", "8h", 0, 0.0528, 0.2449], ["O", "8i", 0.2394, 0.25, 0.0402]], "relaxed_in": "r²SCAN", "starting_structure": "a calculated one from the Alexandria database"}, "ground_state": {"method": "r²SCAN", "program": "dft", "energy_above_hull_meV_per_atom": 49, "magnetic_order": "none"}, "notes_on_the_results": {"notes": ["Without the coupling, neither edge is a threefold level that lies clear of the other bands, so no split-off energy is given."]}, "run_times": {"this_property": ["r²SCAN+SOC single point with band energies (14 atoms, 48 k-points, with a search for the band edges over many further k-points): 8 s on 16 vCPUs (AMD EPYC)."]}}